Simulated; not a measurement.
{"formula": "CaVO3", "space_group": "Pnma", "property": "orbital make-up of the electronic states", "method": {"name": "r²SCAN+U (U = 1 eV on V), with Löwdin's projections of the states", "program": "our DFT code", "known_error": "In our tests on eleven compounds of Cr to Ni, VASP's U, which acts on other orbitals than our DFT code's, gave the d states 1 to 9 points more of the valence edge, in one made the lowest empty state another band's, and moved the d states' centre up by up to 0.4 eV and the anion's p down by up to 0.6 in the five where those were compared, while another choice of orbitals often changes a share by 10 to 60% of itself."}, "notes": ["Our DFT code projects the states on free atoms' orbitals, made orthogonal by Löwdin's method, and our own script averages over energy, so counts and shares are approximate.", "A shell's centre is the mean energy of the middle 80% of its filled states, over all its element's atoms, and its marks are the means around their 10% and 90% points. Its count includes its share of the bonds, so a formally empty shell has one too.", "What a shell has below the lowest energy that is counted, as in the 2s bands of N, O and F, is left out, so its count can be short.", "Energies are from the valence-band top, and states are counted down to −12 eV. A shell may have gaps between its marks, so its centre is a mean and needn't be a level. Weight in a distant band can pull a mark far out, and the centre too.", "The U lowers the filled states of the shell that it acts on and raises the empty ones, so these figures depend on its size.", "The shares of the highest filled and the lowest empty state are means over any states that are degenerate with them. Those within 0.3 eV can differ, since a flatter band nearby can outweigh that state.", "The rest of the states lies in shells that aren't named, such as most elements' outer s, or in no orbital, as between the atoms. Most metals' empty p shells aren't projected on, so their neighbours' counts and shares take in part of that weight.", "The empty d shell of Ca is projected on for the shares, and not for the counts.", "The d shell of Ca is wide enough to take in part of the neighbours' states, so its weight in the filled states can be too high.", "The remaining notes are on the crystal's structure and ground state.", "r²SCAN+U can choose the wrong magnetic order, or give one to a crystal that really has none.", "A U can give moments to a compound with one d electron that really has none, as it does the metal SrVO₃, and VO₂, whose ions really pair."], "caution": "The crystal's structure or ground state is in some doubt; see the notes after the results.", "values": {"filled_shells": {"V 3d": {"electrons_per_atom": 3.0, "centre_eV": -3.74, "lower_mark_eV": -5.9, "upper_mark_eV": -0.1}, "O 2p": {"electrons_per_atom": 5.1, "centre_eV": -3.67, "lower_mark_eV": -5.7, "upper_mark_eV": -1.8}}, "shares_within_0.3_eV_of_the_valence_band_top_percent": {"V 3d": 68, "O 2p": 29, "Ca 3d": 2, "the rest": 2}, "shares_within_0.3_eV_of_the_conduction_band_bottom_percent": {"V 3d": 84, "O 2p": 14, "Ca 3d": 2, "the rest": 1}, "shares_of_the_highest_filled_state_percent": {"V 3d": 66, "O 2p": 30, "Ca 3d": 2, "the rest": 2}, "shares_of_the_lowest_empty_state_percent": {"V 3d": 88, "O 2p": 10, "Ca 3d": 2}}, "structure": {"cell": {"a": 5.304, "b": 7.666, "c": 5.296}, "sites": [["Ca", "4c", 0.036, 0.25, 0.4959], ["V", "4a", 0, 0, 0], ["O", "4c", 0.4849, 0.25, 0.5682], ["O", "8d", 0.2188, 0.5347, 0.7016]], "relaxed_in": "r²SCAN+U (U = 1 eV on V)", "starting_structure": "a calculated one from the Materials Project"}, "ground_state": {"method": "r²SCAN+U", "program": "our DFT code", "energy_above_hull_meV_per_atom": 0, "magnetic_order": "antiferromagnetic"}, "notes_on_the_results": {"notes": ["The remaining notes are on the crystal's structure and ground state.", "The electrons with a U may settle in several states, and this is the lowest that a search found in this cell."]}, "run_times": {"this_property": ["Our DFT code, r²SCAN+U single point with density of states, 2 runs (20 atoms, 144 k-points, 968-point k-mesh for the density of states, spin-polarised): 72 s to 1.9 min each on 16 vCPUs.", "Of these, the runs added for the analysis of the shells used 19 vCPU-minutes.", "Of these, the runs added for the analysis of the band edges used 31 vCPU-minutes."]}}